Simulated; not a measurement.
{"material": "amorphous Si₀.₉P₀.₁O₂.₀₅ on SiGe", "family": "amorphous insulators on silicon, germanium and other cubic channels", "design": {"channel": "SiGe", "host": "Si", "guest": "P", "share": 0.1, "nitrogen": 0}, "what": "one periodic stack of amorphous Si₀.₉P₀.₁O₂.₀₅ and SiGe(001), with two interfaces", "formula": "Ge44O104P4Si83", "method": "A stack is periodic, with two abrupt interfaces on SiGe(001), and has no native oxide, interlayer, hydrogen or fixed charge. The insulator has just enough extra anions to take the electrons of the faces' cut bonds. The channel is an unstrained, ordered cell of eight atoms, and not a random alloy. The insulator was melted and quenched between the faces by the learned potential PET-MAD, with every mass set to 25 u, under restraints that keep the channel whole, its back bonds free of anions, the anions apart and the film unpolarised. Then r²SCAN relaxed it for up to about eight steps at one k-point, with the channel's inner planes held, and lined up the two sides by the potentials at their atoms. The insulator's edges are medians over 6 cells of the glass alone, which PET-MAD quenched and r²SCAN relaxed. They are from PBE0 with 1/ε∞ of exact exchange, in one snapshot of PET-MAD's zero-point and 300 K vibrations. The channel's edges are HSE06's at r²SCAN's lattice, with the valence edge raised as spin–orbit coupling raises r²SCAN's. The code is our DFT code, but for the channel's lattice and spin–orbit shift and the glass's ε∞, which are VASP's.", "check_against_measurements": {"summary": "This method failed its check, against internal photoemission from one group on 12 channels and photoemission from seven groups on silicon. Between channels, a change in the insulator's conduction edge over the channel's valence edge was 0.68 eV off (root mean square), where 0.5 was allowed and predicting no change gives 0.70. A change of insulator was 0.69 eV off for electrons, against 0.64, and 0.87 for holes, against 0.92. Without silica, both were about twice as far off as predicting no change. Against internal photoemission, the conduction edges of insulators other than silica lay 0.5 eV too low on silicon, on average, and 0.5 eV too high on germanium. Barriers for holes were 0.7 eV too high on average, and Al₂O₃'s and HfO₂'s on silicon 0.9 to 2.3 eV too high. Nine of the alloy channels weren't compared, SiGe among them. The channel's gap, which the barrier for electrons subtracts, is unchecked, as are the density, the permittivity and the bonds.", "properties": {}}, "caveats": ["The potential feels no long-range field, and it sets where the ions near the interface end up, and so the interface's dipole. Melting eight pairs again in r²SCAN moved their mean barriers by up to 0.7 eV, and the standard errors leave that out.", "A stack has a gap if r²SCAN gives it over 0.3 eV at its one k-point. The others are averaged in, and the mean is unsound if they are the majority.", "By our own rule, a cell is partly crystallised if its cations' strongest Bragg peak is over half a perfect crystal's. Glassy ones have 0.15 to 0.4 of it, and some lie between.", "The hybrid's gaps of these glasses can miss those of real films by about 2 eV either way. Silica's is 9.9 eV against a measured 8.9 (Afanas'ev and Stesmans, 2000)."], "this_stack": {"electron_barrier_ev": 3.578, "hole_barrier_ev": 5.26, "r2scan_gap_at_one_k_point_ev": 0.58}, "mean_of_all_stacks": {"electron_barrier_ev": 3.314, "hole_barrier_ev": 5.525, "percent_with_a_gap": 70.0}, "partly_crystallised": false, "strongest_bragg_peak_of_the_cations": 0.17, "mean_atom_of_the_channel_faces": {"bonds_to_insulator_anions": 2.0, "bonds_to_insulator_cations": 0.0, "bonds_along_the_face": 0.0, "share_with_under_four_bonds": 0.188}, "largest_force_left_ev_angstrom": 0.057, "quench_ps": 13.8, "structure_from_learned_potential": {"lattice_angstrom": [[11.106, 0.0, 0.0], [0.0, 11.106, 0.0], [0.0, 0.0, 31.966]], "sites_fractional": [["Si", 0.033, 0.0013, 0.4313], ["Ge", 0.2188, 0.2391, 0.4385], ["Si", 0.9903, 0.469, 0.4379], ["Ge", 0.2552, 0.7271, 0.4413], ["Si", 0.5325, 0.0343, 0.4341], ["Ge", 0.763, 0.2514, 0.4326], ["Si", 0.5189, 0.5142, 0.4356], ["Ge", 0.7219, 0.7223, 0.4236], ["Si", 0.1207, 0.3763, 0.3901], ["Ge", 0.3798, 0.1343, 0.3949], ["Si", 0.1424, 0.8656, 0.3911], ["Ge", 0.3851, 0.6224, 0.3904], ["Si", 0.6277, 0.3778, 0.3916], ["Ge", 0.8884, 0.1168, 0.3916], ["Si", 0.613, 0.8805, 0.3892], ["Ge", 0.8965, 0.6216, 0.3932], ["Si", 0.003, 0.248, 0.3474], ["Ge", 0.2538, 0.0053, 0.349], ["Si", 0.01, 0.7539, 0.3482], ["Ge", 0.2495, 0.5014, 0.3484], ["Si", 0.5042, 0.2541, 0.3489], ["Ge", 0.7504, 0.0012, 0.3484], ["Si", 0.5014, 0.7495, 0.3462], ["Ge", 0.7515, 0.504, 0.3487], ["Si", 0.1223, 0.125, 0.304], ["Ge", 0.3778, 0.375, 0.304], ["Si", 0.1223, 0.625, 0.304], ["Ge", 0.3778, 0.875, 0.304], ["Si", 0.6223, 0.125, 0.304], ["Ge", 0.8778, 0.375, 0.304], ["Si", 0.6223, 0.625, 0.304], ["Ge", 0.8778, 0.875, 0.304], ["Si", 0.0027, 0.0, 0.2606], ["Ge", 0.2472, 0.25, 0.2606], ["Si", 0.0027, 0.5, 0.2606], ["Ge", 0.2472, 0.75, 0.2606], ["Si", 0.5027, 0.0, 0.2606], ["Ge", 0.7472, 0.25, 0.2606], ["Si", 0.5027, 0.5, 0.2606], ["Ge", 0.7472, 0.75, 0.2606], ["Si", 0.1223, 0.375, 0.2171], ["Ge", 0.3778, 0.125, 0.2171], ["Si", 0.1223, 0.875, 0.2171], ["Ge", 0.3778, 0.625, 0.2171], ["Si", 0.6223, 0.375, 0.2171], ["Ge", 0.8778, 0.125, 0.2171], ["Si", 0.6223, 0.875, 0.2171], ["Ge", 0.8778, 0.625, 0.2171], ["Si", 0.0027, 0.25, 0.1737], ["Ge", 0.2472, 0.0, 0.1737], ["Si", 0.0027, 0.75, 0.1737], ["Ge", 0.2472, 0.5, 0.1737], ["Si", 0.5027, 0.25, 0.1737], ["Ge", 0.7472, 0.0, 0.1737], ["Si", 0.5027, 0.75, 0.1737], ["Ge", 0.7472, 0.5, 0.1737], ["Si", 0.1223, 0.125, 0.1303], ["Ge", 0.3778, 0.375, 0.1303], ["Si", 0.1223, 0.625, 0.1303], ["Ge", 0.3778, 0.875, 0.1303], ["Si", 0.6223, 0.125, 0.1303], ["Ge", 0.8778, 0.375, 0.1303], ["Si", 0.6223, 0.625, 0.1303], ["Ge", 0.8778, 0.875, 0.1303], ["Si", 0.0051, 0.9983, 0.0887], ["Ge", 0.2456, 0.2459, 0.0863], ["Si", 0.0078, 0.4934, 0.0835], ["Ge", 0.2572, 0.7354, 0.0877], ["Si", 0.5112, 0.9968, 0.087], ["Ge", 0.7471, 0.2461, 0.0867], ["Si", 0.5039, 0.4965, 0.0853], ["Ge", 0.755, 0.7488, 0.086], ["Si", 0.1209, 0.3561, 0.0382], ["Ge", 0.3802, 0.1205, 0.0457], ["Si", 0.1306, 0.8696, 0.0512], ["Ge", 0.3912, 0.626, 0.0388], ["Si", 0.6238, 0.3685, 0.0412], ["Ge", 0.8456, 0.0837, 0.0487], ["Si", 0.6526, 0.8956, 0.0435], ["Ge", 0.8933, 0.6314, 0.0413], ["Si", 0.0399, 0.2438, 0.9776], ["Ge", 0.2863, 0.952, 0.0078], ["Si", 0.0186, 0.771, 0.0008], ["Ge", 0.2673, 0.477, 0.9983], ["Si", 0.4711, 0.2633, 0.0019], ["Ge", 0.7078, 0.0705, 0.9897], ["Si", 0.5322, 0.7619, 0.9988], ["Ge", 0.7331, 0.5278, 0.004], ["Si", 0.7815, 0.2369, 0.6851], ["O", 0.3287, 0.4262, 0.8099], ["O", 0.9963, 0.997, 0.9005], ["Si", 0.1001, 0.9336, 0.873], ["Si", 0.5015, 0.6024, 0.6123], ["Si", 0.2925, 0.3448, 0.6071], ["O", 0.6242, 0.934, 0.8314], ["Si", 0.5101, 0.9653, 0.8585], ["Si", 0.8706, 0.4011, 0.933], ["O", 0.7227, 0.4438, 0.5236], ["O", 0.409, 0.0419, 0.8322], ["Si", 0.1159, 0.3028, 0.7547], ["O", 0.8153, 0.7209, 0.7089], ["O", 0.5191, 0.5552, 0.8013], ["Si", 0.059, 0.5924, 0.523], ["O", 0.2542, 0.4834, 0.6046], ["Si", 0.6948, 0.2997, 0.5228], ["O", 0.2526, 0.2799, 0.7397], ["P", 0.4883, 0.1812, 0.9105], ["O", 0.22, 0.0233, 0.8742], ["O", 0.675, 0.7006, 0.8323], ["O", 0.1157, 0.0965, 0.5368], ["Si", 0.8404, 0.2066, 0.5947], ["Si", 0.1882, 0.7496, 0.6672], ["O", 0.1853, 0.2875, 0.4905], ["Si", 0.4477, 0.8759, 0.5067], ["P", 0.2987, 0.1136, 0.8501], ["O", 0.6712, 0.8711, 0.6755], ["O", 0.5728, 0.5127, 0.5819], ["O", 0.9561, 0.9679, 0.7558], ["O", 0.1238, 0.2792, 0.9372], ["Si", 0.4304, 0.6217, 0.6986], ["O", 0.3075, 0.0508, 0.6127], ["O", 0.3817, 0.3667, 0.9857], ["O", 0.1821, 0.5975, 0.8264], ["Si", 0.0285, 0.0333, 0.5708], ["O", 0.0099, 0.8967, 0.5545], ["O", 0.8228, 0.1188, 0.7966], ["Si", 0.9467, 0.8496, 0.5122], ["Si", 0.4321, 0.4649, 0.7761], ["O", 0.1358, 0.8079, 0.8942], ["O", 0.2324, 0.9217, 0.9556], ["O", 0.9089, 0.3082, 0.9704], ["O", 0.9505, 0.8699, 0.9712], ["O", 0.9418, 0.3116, 0.5961], ["O", 0.4579, 0.5438, 0.6564], ["Si", 0.9381, 0.4561, 0.6014], ["O", 0.7368, 0.6656, 0.5492], ["O", 0.1926, 0.6278, 0.5402], ["Si", 0.2059, 0.7859, 0.9378], ["O", 0.3823, 0.9148, 0.5499], ["O", 0.062, 0.7267, 0.6915], ["O", 0.7711, 0.2331, 0.4875], ["O", 0.4363, 0.4538, 0.4682], ["O", 0.5434, 0.7774, 0.9469], ["O", 0.5158, 0.0989, 0.5761], ["O", 0.3445, 0.1648, 0.5281], ["Si", 0.4565, 0.7375, 0.9096], ["O", 0.4168, 0.8612, 0.0057], ["P", 0.7213, 0.2152, 0.7922], ["O", 0.129, 0.1043, 0.4426], ["O", 0.4929, 0.9937, 0.4805], ["Si", 0.679, 0.7735, 0.7137], ["O", 0.992, 0.4618, 0.9142], ["O", 0.3615, 0.803, 0.4754], ["O", 0.4442, 0.8515, 0.8775], ["O", 0.1932, 0.2799, 0.5771], ["O", 0.2153, 0.4946, 0.9454], ["O", 0.9856, 0.7418, 0.7685], ["Si", 0.2066, 0.2091, 0.5328], ["O", 0.3252, 0.7087, 0.9283], ["O", 0.6157, 0.1509, 0.7678], ["O", 0.3641, 0.1914, 0.8883], ["O", 0.9842, 0.9286, 0.4719], ["O", 0.952, 0.5444, 0.7254], ["O", 0.4913, 0.914, 0.6253], ["Si", 0.4242, 0.9933, 0.5903], ["O", 0.0397, 0.186, 0.7689], ["O", 0.2065, 0.1121, 0.6844], ["O", 0.7944, 0.1712, 0.6406], ["O", 0.1127, 0.4004, 0.7931], ["O", 0.2979, 0.3076, 0.6561], ["O", 0.986, 0.7108, 0.5078], ["Si", 0.6811, 0.3343, 0.8723], ["O", 0.999, 0.5211, 0.5616], ["O", 0.1217, 0.7099, 0.9705], ["O", 0.503, 0.6242, 0.8823], ["O", 0.5573, 0.6888, 0.7114], ["Si", 0.5441, 0.2336, 0.732], ["O", 0.3125, 0.7035, 0.6891], ["O", 0.4311, 0.1706, 0.7093], ["O", 0.0567, 0.3474, 0.7113], ["O", 0.473, 0.1749, 0.9574], ["Si", 0.1988, 0.0221, 0.6449], ["O", 0.1832, 0.4019, 0.8681], ["O", 0.6407, 0.2542, 0.6956], ["O", 0.0217, 0.0986, 0.9756], ["O", 0.8805, 0.3801, 0.44], ["Si", 0.923, 0.1082, 0.7579], ["O", 0.6689, 0.2277, 0.8377], ["Si", 0.6189, 0.8469, 0.629], ["Si", 0.1315, 0.4141, 0.9158], ["Si", 0.9536, 0.6882, 0.7227], ["Si", 0.965, 0.867, 0.7924], ["O", 0.7002, 0.8779, 0.5878], ["Si", 0.4627, 0.2165, 0.5519], ["Si", 0.7076, 0.5305, 0.564], ["O", 0.6229, 0.6183, 0.4472], ["O", 0.8419, 0.8583, 0.8191], ["Si", 0.2511, 0.6185, 0.587], ["O", 0.3837, 0.5356, 0.7358], ["Si", 0.7037, 0.8275, 0.8097], ["O", 0.6422, 0.1232, 0.4311], ["O", 0.3904, 0.6623, 0.5866], ["O", 0.8008, 0.8606, 0.5127], ["O", 0.7993, 0.4989, 0.6017], ["O", 0.7734, 0.4951, 0.9506], ["Si", 0.9436, 0.9999, 0.9479], ["O", 0.5634, 0.294, 0.9018], ["O", 0.8538, 0.1482, 0.7164], ["Si", 0.589, 0.5883, 0.8435], ["O", 0.5532, 0.2703, 0.5179], ["O", 0.8972, 0.0932, 0.5708], ["O", 0.5494, 0.0643, 0.8957], ["O", 0.5021, 0.3482, 0.7592], ["O", 0.0023, 0.4899, 0.6456], ["O", 0.8027, 0.0332, 0.9452], ["O", 0.0767, 0.0368, 0.6183], ["O", 0.2401, 0.1921, 0.8205], ["O", 0.4218, 0.3159, 0.5862], ["O", 0.057, 0.5116, 0.4805], ["O", 0.5976, 0.7042, 0.6252], ["O", 0.7257, 0.2509, 0.5689], ["O", 0.628, 0.6441, 0.9995], ["O", 0.7625, 0.33, 0.7746], ["O", 0.663, 0.4691, 0.8575], ["P", 0.1992, 0.4678, 0.8243], ["Si", 0.2977, 0.2196, 0.6963], ["O", 0.5707, 0.8062, 0.5201], ["Si", 0.9616, 0.4392, 0.6914], ["O", 0.175, 0.6981, 0.62], ["O", 0.2076, 0.8916, 0.6646], ["O", 0.8049, 0.3202, 0.8969], ["Si", 0.6994, 0.8041, 0.5435], ["O", 0.6738, 0.8316, 0.7604], ["O", 0.8363, 0.3705, 0.6838], ["O", 0.0674, 0.9106, 0.825]]}, "structure_after_r2scan": {"lattice_angstrom": [[11.106, 0.0, 0.0], [0.0, 11.106, 0.0], [0.0, 0.0, 31.966]], "sites_fractional": [["Si", 0.0341, 0.9974, 0.4305], ["Ge", 0.2102, 0.2393, 0.4367], ["Si", 0.9818, 0.4711, 0.4361], ["Ge", 0.2388, 0.7222, 0.451], ["Si", 0.5272, 0.0388, 0.4336], ["Ge", 0.7577, 0.2541, 0.4334], ["Si", 0.5108, 0.5171, 0.4348], ["Ge", 0.714, 0.7233, 0.4214], ["Si", 0.116, 0.3778, 0.3896], ["Ge", 0.374, 0.1364, 0.3953], ["Si", 0.1463, 0.8592, 0.3896], ["Ge", 0.3608, 0.6422, 0.3901], ["Si", 0.6227, 0.3798, 0.3904], ["Ge", 0.8854, 0.1169, 0.3916], ["Si", 0.608, 0.8835, 0.3892], ["Ge", 0.8914, 0.6251, 0.3933], ["Si", 0.001, 0.2473, 0.3473], ["Ge", 0.2518, 0.0045, 0.3489], ["Si", 0.0078, 0.7536, 0.3478], ["Ge", 0.2478, 0.5006, 0.348], ["Si", 0.5007, 0.2531, 0.3487], ["Ge", 0.7487, 0.9998, 0.3482], ["Si", 0.4989, 0.7471, 0.3469], ["Ge", 0.7491, 0.504, 0.3485], ["Si", 0.1223, 0.125, 0.304], ["Ge", 0.3778, 0.375, 0.304], ["Si", 0.1223, 0.625, 0.304], ["Ge", 0.3778, 0.875, 0.304], ["Si", 0.6223, 0.125, 0.304], ["Ge", 0.8778, 0.375, 0.304], ["Si", 0.6223, 0.625, 0.304], ["Ge", 0.8778, 0.875, 0.304], ["Si", 0.0027, 0.0, 0.2606], ["Ge", 0.2472, 0.25, 0.2606], ["Si", 0.0027, 0.5, 0.2606], ["Ge", 0.2472, 0.75, 0.2606], ["Si", 0.5027, 0.0, 0.2606], ["Ge", 0.7472, 0.25, 0.2606], ["Si", 0.5027, 0.5, 0.2606], ["Ge", 0.7472, 0.75, 0.2606], ["Si", 0.1223, 0.375, 0.2171], ["Ge", 0.3778, 0.125, 0.2171], ["Si", 0.1223, 0.875, 0.2171], ["Ge", 0.3778, 0.625, 0.2171], ["Si", 0.6223, 0.375, 0.2171], ["Ge", 0.8778, 0.125, 0.2171], ["Si", 0.6223, 0.875, 0.2171], ["Ge", 0.8778, 0.625, 0.2171], ["Si", 0.0027, 0.25, 0.1737], ["Ge", 0.2472, 0.0, 0.1737], ["Si", 0.0027, 0.75, 0.1737], ["Ge", 0.2472, 0.5, 0.1737], ["Si", 0.5027, 0.25, 0.1737], ["Ge", 0.7472, 0.0, 0.1737], ["Si", 0.5027, 0.75, 0.1737], ["Ge", 0.7472, 0.5, 0.1737], ["Si", 0.1223, 0.125, 0.1303], ["Ge", 0.3778, 0.375, 0.1303], ["Si", 0.1223, 0.625, 0.1303], ["Ge", 0.3778, 0.875, 0.1303], ["Si", 0.6223, 0.125, 0.1303], ["Ge", 0.8778, 0.375, 0.1303], ["Si", 0.6223, 0.625, 0.1303], ["Ge", 0.8778, 0.875, 0.1303], ["Si", 0.003, 0.0011, 0.0885], ["Ge", 0.2441, 0.2478, 0.0861], ["Si", 0.0052, 0.4957, 0.084], ["Ge", 0.2534, 0.7394, 0.0881], ["Si", 0.5075, 0.9997, 0.0871], ["Ge", 0.7456, 0.2462, 0.087], ["Si", 0.4992, 0.4997, 0.0849], ["Ge", 0.7534, 0.7517, 0.0863], ["Si", 0.1155, 0.3578, 0.0384], ["Ge", 0.3786, 0.1243, 0.0443], ["Si", 0.1299, 0.875, 0.0511], ["Ge", 0.3824, 0.6299, 0.0385], ["Si", 0.6223, 0.3711, 0.0417], ["Ge", 0.838, 0.0792, 0.0491], ["Si", 0.6474, 0.8972, 0.0443], ["Ge", 0.8931, 0.6353, 0.0411], ["Si", 0.0294, 0.2511, 0.9775], ["Ge", 0.2843, 0.9559, 0.0071], ["Si", 0.0161, 0.7776, 0.0016], ["Ge", 0.2577, 0.4809, 0.9989], ["Si", 0.4667, 0.2744, 0.0026], ["Ge", 0.7007, 0.0707, 0.9914], ["Si", 0.5258, 0.7624, 0.0001], ["Ge", 0.7302, 0.5317, 0.0062], ["Si", 0.7635, 0.2409, 0.6825], ["O", 0.3153, 0.4373, 0.8084], ["O", 0.9832, 0.9953, 0.9011], ["Si", 0.0875, 0.9366, 0.8728], ["Si", 0.4849, 0.6181, 0.613], ["Si", 0.2749, 0.3566, 0.6057], ["O", 0.6086, 0.9499, 0.8308], ["Si", 0.5001, 0.9826, 0.8601], ["Si", 0.8581, 0.4104, 0.9335], ["O", 0.6983, 0.4549, 0.5227], ["O", 0.3926, 0.0501, 0.834], ["Si", 0.0975, 0.3179, 0.754], ["O", 0.7902, 0.74, 0.7075], ["O", 0.5136, 0.5538, 0.8], ["Si", 0.0447, 0.5957, 0.5218], ["O", 0.2411, 0.4963, 0.6061], ["Si", 0.6742, 0.3101, 0.5221], ["O", 0.2322, 0.2901, 0.738], ["P", 0.4769, 0.2014, 0.9094], ["O", 0.2011, 0.034, 0.8739], ["O", 0.6588, 0.7168, 0.8271], ["O", 0.0933, 0.1128, 0.5355], ["Si", 0.8189, 0.2126, 0.5925], ["Si", 0.1632, 0.762, 0.6653], ["O", 0.1711, 0.2962, 0.4877], ["Si", 0.4373, 0.887, 0.5061], ["P", 0.2832, 0.1238, 0.8512], ["O", 0.6498, 0.8939, 0.6741], ["O", 0.5552, 0.5263, 0.5831], ["O", 0.9444, 0.9833, 0.7564], ["O", 0.1122, 0.2865, 0.9366], ["Si", 0.4082, 0.6431, 0.6986], ["O", 0.2852, 0.0591, 0.6112], ["O", 0.3765, 0.376, 0.9857], ["O", 0.1697, 0.6091, 0.8257], ["Si", 0.007, 0.0454, 0.5684], ["O", 0.9975, 0.9073, 0.5529], ["O", 0.8014, 0.1354, 0.7944], ["Si", 0.9343, 0.8545, 0.5114], ["Si", 0.4164, 0.4778, 0.774], ["O", 0.1321, 0.8129, 0.8931], ["O", 0.2237, 0.929, 0.9552], ["O", 0.8991, 0.318, 0.9707], ["O", 0.9425, 0.8758, 0.9735], ["O", 0.9226, 0.3152, 0.595], ["O", 0.4412, 0.5623, 0.6576], ["Si", 0.9208, 0.4602, 0.5993], ["O", 0.7213, 0.6763, 0.55], ["O", 0.1774, 0.632, 0.54], ["Si", 0.1997, 0.7934, 0.9374], ["O", 0.3639, 0.9268, 0.5478], ["O", 0.0366, 0.7365, 0.689], ["O", 0.7556, 0.242, 0.4888], ["O", 0.422, 0.4619, 0.4664], ["O", 0.5453, 0.7614, 0.9481], ["O", 0.4955, 0.1104, 0.5757], ["O", 0.3245, 0.1736, 0.5278], ["Si", 0.4517, 0.7465, 0.9107], ["O", 0.4172, 0.8711, 0.0006], ["P", 0.7023, 0.2343, 0.7895], ["O", 0.1272, 0.1006, 0.4441], ["O", 0.486, 0.0041, 0.4806], ["Si", 0.6559, 0.7973, 0.7124], ["O", 0.9796, 0.4676, 0.9133], ["O", 0.3579, 0.8096, 0.4748], ["O", 0.4437, 0.8738, 0.885], ["O", 0.1751, 0.2967, 0.5748], ["O", 0.2048, 0.5003, 0.9456], ["O", 0.9634, 0.7539, 0.7662], ["Si", 0.1876, 0.2221, 0.5309], ["O", 0.3202, 0.7172, 0.9288], ["O", 0.5927, 0.169, 0.7675], ["O", 0.3471, 0.1976, 0.8909], ["O", 0.976, 0.9258, 0.4699], ["O", 0.9187, 0.5578, 0.7219], ["O", 0.4705, 0.9234, 0.623], ["Si", 0.4029, 0.0041, 0.5885], ["O", 0.0182, 0.2038, 0.7684], ["O", 0.1835, 0.1233, 0.6827], ["O", 0.7757, 0.173, 0.6384], ["O", 0.0986, 0.4127, 0.793], ["O", 0.2793, 0.3163, 0.6544], ["O", 0.968, 0.7141, 0.5097], ["Si", 0.667, 0.3552, 0.8716], ["O", 0.9851, 0.5199, 0.5594], ["O", 0.115, 0.717, 0.9697], ["O", 0.4887, 0.6422, 0.8778], ["O", 0.5317, 0.7164, 0.7115], ["Si", 0.5235, 0.2437, 0.7291], ["O", 0.287, 0.7188, 0.688], ["O", 0.4098, 0.1779, 0.7076], ["O", 0.0382, 0.3678, 0.7115], ["O", 0.4766, 0.1932, 0.9563], ["Si", 0.1745, 0.0345, 0.6428], ["O", 0.1723, 0.4141, 0.8677], ["O", 0.6226, 0.2561, 0.6931], ["O", 0.0095, 0.1059, 0.9749], ["O", 0.8741, 0.3795, 0.4411], ["Si", 0.9047, 0.1219, 0.7568], ["O", 0.6558, 0.2544, 0.8351], ["Si", 0.6009, 0.8626, 0.6275], ["Si", 0.1199, 0.4219, 0.9156], ["Si", 0.9273, 0.7016, 0.7204], ["Si", 0.9495, 0.8782, 0.7914], ["O", 0.687, 0.8913, 0.5877], ["Si", 0.4433, 0.2266, 0.5506], ["Si", 0.6886, 0.541, 0.5634], ["O", 0.6123, 0.6224, 0.4454], ["O", 0.8253, 0.8751, 0.8175], ["Si", 0.2346, 0.6293, 0.5867], ["O", 0.3644, 0.561, 0.7374], ["Si", 0.6872, 0.847, 0.8073], ["O", 0.6388, 0.1266, 0.4312], ["O", 0.3729, 0.677, 0.5874], ["O", 0.7889, 0.8697, 0.5127], ["O", 0.7829, 0.5052, 0.5998], ["O", 0.7648, 0.5075, 0.9515], ["Si", 0.932, 0.0033, 0.9487], ["O", 0.5394, 0.3196, 0.8969], ["O", 0.838, 0.1551, 0.7142], ["Si", 0.579, 0.603, 0.8409], ["O", 0.5334, 0.2788, 0.5162], ["O", 0.8731, 0.1, 0.5674], ["O", 0.5451, 0.0907, 0.8928], ["O", 0.4799, 0.3645, 0.7522], ["O", 0.9837, 0.4966, 0.6435], ["O", 0.7909, 0.0336, 0.9456], ["O", 0.0529, 0.054, 0.6163], ["O", 0.2285, 0.2042, 0.8213], ["O", 0.404, 0.3275, 0.5847], ["O", 0.045, 0.5179, 0.479], ["O", 0.5826, 0.7189, 0.6256], ["O", 0.7033, 0.2635, 0.5688], ["O", 0.6213, 0.6456, 0.0074], ["O", 0.7443, 0.3448, 0.7692], ["O", 0.6614, 0.4927, 0.8583], ["P", 0.1867, 0.4793, 0.8239], ["Si", 0.2768, 0.2288, 0.6947], ["O", 0.5573, 0.8173, 0.5218], ["Si", 0.939, 0.4503, 0.6893], ["O", 0.1538, 0.7094, 0.6182], ["O", 0.1779, 0.9043, 0.6629], ["O", 0.7847, 0.3301, 0.8988], ["Si", 0.6872, 0.8155, 0.5436], ["O", 0.6551, 0.8593, 0.7584], ["O", 0.8187, 0.3742, 0.6807], ["O", 0.0531, 0.9122, 0.8248]]}, "definitions": "The barrier for holes is the channel's valence edge less the insulator's, and that for electrons is the insulator's conduction edge less the channel's. By our own rule, the glass's valence edge passes over one filled level for every 20 anions, which in oxides usually puts it 0.2 to 0.7 eV under the highest, and with nitrogen can put it further. Its conduction edge passes over up to as many empty levels that are spread over fewer than ten atoms.", "run_times": ["r²SCAN and HSE06 on the channel's crystal in our DFT code (8 atoms): 40 s on 16 vCPUs (AMD EPYC).", "melt, quench and vibrations of the glass with PET-MAD, 6 runs (116 atoms): 1,612 to 3,331 s each on 4 vCPUs (AMD EPYC, Intel Xeon).", "r²SCAN relaxation of the glass in our DFT code, 6 runs (116 atoms): 200 to 483 s each on 16 vCPUs (AMD EPYC).", "levels of the glass in our DFT code, once with HSE06 and twice with dielectric-dependent PBE0, 6 runs (116 atoms): 255 to 432 s each on 16 vCPUs (AMD EPYC, Intel Xeon).", "melt and quench of the insulator on the channel with PET-MAD, 10 runs (235 atoms): 548 to 1,194 s each on 16 vCPUs (AMD EPYC, Intel Xeon).", "r²SCAN relaxation of the stack in our DFT code, 10 runs (235 atoms): 159 to 817 s each on 16 vCPUs (AMD EPYC, Intel Xeon)."]}